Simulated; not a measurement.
{"formula": "Ag2NbF8", "space_group": "C2/m", "property": "band gap", "method": {"name": "HSE06, without phonons or spin–orbit coupling", "program": "dft", "known_error": "In our tests HSE06 and r²SCAN disagreed on which magnets are half-metals, as on Co₂MnSi and Co₂FeSi, and we have no test of one spin's gap against measurement."}, "notes": ["HSE06 exaggerates a metal's splitting of the spins, and can make a half-metal of one that really has no such gap, or no moments.", "The calculation keeps the crystal's symmetry, so it could miss a gap that needs orbitals or charges to order, or atoms to pair.", "The remaining notes are on the crystal's structure and ground state.", "Without a U, r²SCAN+rVV10 can turn an insulating oxide or halide with moments into a metal.", "r²SCAN+rVV10 can give a metal moments that are too large, or that the real one lacks, and can choose the wrong order."], "caution": "The crystal's structure or ground state is in some doubt; see the notes after the results.", "structure": {"cell": {"a": 9.526, "b": 7.66, "c": 4.448, "beta": 104.84}, "sites": [["Ag", "4i", 0.3638, 0, 0.6803], ["Nb", "2a", 0, 0, 0], ["F", "4i", 0.1262, 0, 0.7317], ["F", "4i", 0.3923, 0, 0.2004], ["F", "8j", 0.1188, 0.1778, 0.2365]], "relaxed_in": "r²SCAN+rVV10", "starting_structure": "a calculated one from the Alexandria database"}, "values": {"band_gap_eV": 0.0, "gap_of_one_spin_eV": 4.26, "sizes_of_the_largest_moments_within_atomic_spheres_μB": {"Ag": 0.32, "F": 0.16}}, "ground_state": {"method": "r²SCAN+rVV10", "program": "dft", "energy_above_hull_meV_per_atom": 41, "band_gap_eV": 0.0, "magnetic_order": "ferromagnetic", "kind_of_order_is_decided_in_this_method": false}, "notes_on_the_results": {"notes": ["It is a half-metal in HSE06: the majority spin has a gap of 4.26 eV, with the Fermi level about 1.2 eV above the gap's lower edge.", "In r²SCAN+rVV10 it is a half-metal too.", "The remaining notes are on the crystal's structure and ground state.", "The magnetic order is undecided, since the lowest states are too close to rank with confidence.", "The ground state's Fermi level lies about 0.5 eV below a gap of about 2.0 eV, with 1 hole between them for every 11 atoms."]}, "run_times": {"this_property": ["HSE06 single point with band energies, 2 runs (11 atoms, 108 k-points, bands at 6 k-points, spin-polarised): 4.5 to 5.4 min each on 16 vCPUs (AMD EPYC).", "PBEsol+U single point, 2 runs (11 atoms, 18 k-points, spin-polarised): 7 to 8 s each on 4 vCPUs (AMD EPYC).", "PBEsol+U search for the lowest filling of the orbitals (11 atoms, 18 k-points, spin-polarised, light settings): 32 s on 4 vCPUs (AMD EPYC).", "Together these used 2.7 vCPU-hours."]}}